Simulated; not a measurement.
{"formula": "ZnGaPS", "space_group": "R3m", "property": "surface energy and band edges", "of": {"face": "(0 1 -1 2)", "terminations": ["ZnGa, with PS at 0.78 Å beneath it as cut", "PS, with ZnGa at 0.78 Å beneath it as cut"]}, "method": {"name": "r²SCAN on a slab", "program": "dft"}, "notes": ["The cut breaks 3.9 Ga–P (2.34 Å) and 3.9 Zn–S (2.37 Å) bonds per nm², for the two new faces together.", "The slab's two sides differ, so its energy and stress are their means, and any pair of numbers is in the order of the terminations.", "The slab is bare and stoichiometric. A learned potential (PET-OMat) chose its cut.", "The remaining notes are on the crystal's structure and ground state.", "The gap in r²SCAN is typically 20 to 30% too narrow, by our tests."], "caution": "Some of these results are doubtful; see the notes after them.", "values": {"mean_surface_energy_J_per_m2": null, "ionisation_energy_eV": null, "electron_affinity_eV": null}, "structure": {"cell": {"a": 3.834, "c": 18.836}, "sites": [["Zn", "3a", 0, 0, 0], ["Ga", "3a", 0, 0, 0.4972], ["P", "3a", 0, 0, 0.1242], ["S", "3a", 0, 0, 0.6218]], "relaxed_in": "r²SCAN", "starting_structure": "a calculated one from the Materials Project", "slab": {"atoms": 56, "thickness_A": 21.9, "surface_cell": {"a": 6.66, "b": 7.67, "gamma": 90.0}}}, "ground_state": {"method": "r²SCAN", "program": "dft", "energy_above_hull_meV_per_atom": 25, "magnetic_order": "none"}, "notes_on_the_results": {"notes": ["As cut, the slab has an electric field inside, from a polar cut or from charge that passes between its sides, and it wasn't relaxed. Another termination of this face needn't have one. Such a field tilts a slab's levels, and makes its energy depend on its thickness. So its figures are unreliable, and none is given as a value."], "on_the_method": {"known_error": "None applies, since it gives no value."}}, "run_times": {"this_property": ["The learned potential PET-OMat, first guess at the structure, which DFT may not use (4 atoms): 8 s on 4 vCPUs (Intel Xeon).", "The learned potential PET-OMat, screening and relaxations of candidate slabs, 5 runs (at most 128 atoms): from 33 s (1 face) to 2.8 min (12 faces) on 16 vCPUs (AMD EPYC), summing to 6.6 min.", "r²SCAN relaxation in a fixed cell, 2 runs (9 k-points, cell with vacuum): 16 s (28 atoms, 4 steps) and 22 s (40 atoms, 5 steps) on 16 vCPUs (AMD EPYC).", "r²SCAN single point, 7 runs: from 7 s (4 atoms, 180 k-points) to 60 s (4 atoms, 2,700 k-points) on 4 vCPUs (AMD EPYC), summing to 2.7 min.", "r²SCAN single point, 14 runs: from 18 s (36 atoms, 18 k-points, cell with vacuum) to 3.1 min (56 atoms, 64 k-points, cell with vacuum) on 16 vCPUs (AMD EPYC), summing to 13 min.", "r²SCAN single point, 3 runs (4 atoms): from 4 s (208 k-points) to 64 s (2,835 k-points) on 4 vCPUs, summing to 73 s.", "r²SCAN single point with band energies (40 atoms, 16 k-points, bands at 20 k-points, cell with vacuum): 42 s on 16 vCPUs (AMD EPYC).", "r²SCAN single point with band energies (4 atoms, 108 k-points, bands at 1 k-point): 4 s on 4 vCPUs (AMD EPYC).", "HSE06 single point, 2 runs: 5 s (4 atoms, 108 k-points) and 23 s (28 atoms, 4 k-points, cell with vacuum) on 16 vCPUs (AMD EPYC).", "Together these used 6.1 vCPU-hours.", "These runs were for 7 cuts of its faces together."]}}